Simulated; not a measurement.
{"formula": "Ti2Cr", "space_group": "I4/mmm", "property": "orbital make-up of the electronic states", "method": {"name": "r²SCAN, with Löwdin's projections of the states", "program": "our DFT code", "known_error": "In our tests on 61 crystals, our DFT code and VASP agreed within 0.05 eV on a centre and 1 point on a share nine times in ten, but another choice of orbitals often changes a share by 10 to 60% of itself, and typically moves a centre by 0.1 eV, or by 0.3 for an early metal's d and 0.7 for a metal's p."}, "notes": ["Our DFT code projects the states on free atoms' orbitals, made orthogonal by Löwdin's method, and our own script averages over energy, so counts and shares are approximate.", "A shell's centre is the mean energy of the middle 80% of its filled states, over all its element's atoms, and its marks are the means around their 10% and 90% points. Its count includes its share of the bonds, so a formally empty shell has one too.", "Energies are from the Fermi level, and states are counted down to −17 eV. A shell may have gaps between its marks, so its centre is a mean and needn't be a level. Weight in a distant band can pull a mark far out, and the centre too.", "Densities of states are of both spins, and are converged to about 5%, except beside narrow peaks and in dips. Those at the Fermi level are averaged over about 0.1 eV, so beside a steep edge they take in its tail.", "The rest of the states lies in shells that aren't named, such as most elements' outer s, or in no orbital, as between the atoms. Most metals' empty p shells aren't projected on, so their neighbours' counts and shares take in part of that weight.", "The remaining notes are on the crystal's structure and ground state.", "r²SCAN puts the magnetic metals Cr, Fe and Co too low in energy beside many of their compounds, so one that has been made can seem unstable, most of all where that element is among its competing phases.", "r²SCAN can give a metal moments that are too large, or that the real one lacks, and can choose the wrong order.", "r²SCAN's large moments on Cr made several metals' volumes over 5% too large in our tests."], "caution": "The crystal's structure or ground state is in some doubt; see the notes after the results.", "structure": {"cell": {"a": 3.16, "c": 9.866}, "sites": [["Ti", "4e", 0, 0, 0.3339], ["Cr", "2a", 0, 0, 0]], "relaxed_in": "r²SCAN", "starting_structure": "a calculated one from the Open Quantum Materials Database"}, "values": {"filled_shells": {"Ti 3d": {"electrons_per_atom": 2.9, "centre_eV": -1.35, "lower_mark_eV": -2.9, "upper_mark_eV": -0.4}, "Cr 3d": {"electrons_per_atom": 4.9, "centre_eV": -2.44, "lower_mark_eV": -3.2, "upper_mark_eV": -1.1}}, "states_at_the_fermi_level_per_eV_per_atom": 0.56, "mean_states_per_eV_per_atom_in_ranges_from_the_fermi_level": {"−1.5 to 0 eV": 1.13, "−0.3 to 0 eV": 0.66, "0 to 0.3 eV": 0.7, "0 to 1.5 eV": 1.35}, "shares_at_the_fermi_level_percent": {"Ti 3d": 62, "Cr 3d": 13, "the rest": 25}, "states_at_the_fermi_level_per_eV_per_atom_of_its_element": {"Ti 3d": 0.52, "Cr 3d": 0.23}}, "ground_state": {"method": "r²SCAN", "program": "our DFT code", "energy_above_hull_meV_per_atom": 64, "magnetic_order": "antiferromagnetic"}, "notes_on_the_results": {"notes": ["Within 1.5 eV of the Fermi level the density of states, per eV and atom and averaged over about 0.1 eV, is highest (1.83) at +1.40 eV. Within 1.5 eV of the Fermi level it is lowest (0.55) at −0.05 eV.", "The remaining notes are on the crystal's structure and ground state.", "In its magnetic order, a distortion strains the crystal by up to 0.9%, which is averaged out in the structure that is given."]}, "run_times": {"this_property": ["Our DFT code, r²SCAN single point with density of states (6 atoms, 648 k-points, 3,840-point k-mesh for the density of states, spin-polarised): 38 s on 16 vCPUs (Intel Xeon)."]}}